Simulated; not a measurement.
{"formula": "Rb3WCl2F6", "space_group": "P-3m1", "property": "band gap", "method": {"name": "HSE06, without phonons or spin–orbit coupling", "program": "dft", "known_error": "In our one test on a magnet of a 4d or 5d metal HSE06's gap was about 2 eV wider than the measured one, and in 44 magnetic insulators of 3d metals it missed by 0.7 eV on average."}, "notes": ["Whether the gap is direct is judged in the zone of the magnetic cell, which is twice as large as the crystal's primitive cell and folds its bands.", "Spin–orbit coupling, which is left out, may change this gap.", "An atomic sphere holds only a third to three quarters of a 4d or 5d ion's spin.", "The remaining notes are on the crystal's structure and ground state.", "The gap in r²SCAN+U may be too narrow, but a U on Mo or W can also open a gap in a crystal that is really a metal.", "The magnetic orders were compared without spin–orbit coupling, which is strong on W, and can change which is lowest.", "r²SCAN+U can choose the wrong magnetic order, or give one to a crystal that really has none.", "A U can give moments to a compound with one d electron that really has none, as it does the metal SrVO₃, and VO₂, whose ions really pair."], "structure": {"cell": {"a": 8.333, "c": 4.442}, "sites": [["Rb", "3e", 0.5, 0, 0], ["W", "1b", 0, 0, 0.5], ["Cl", "2d", "1/3", "2/3", 0.4871], ["F", "6i", 0.1114, 0.8886, 0.73]], "relaxed_in": "r²SCAN+U (U = 3 eV on W)", "starting_structure": "a calculated one from the Alexandria database"}, "values": {"band_gap_eV": 2.21, "gap_type": "direct", "least_direct_gap_eV": 2.21, "band_gap_with_spin_orbit_eV": null, "sizes_of_the_largest_moments_within_atomic_spheres_μB": {"W": 0.44}}, "ground_state": {"method": "r²SCAN+U", "program": "dft", "energy_above_hull_meV_per_atom": 26, "band_gap_eV": 2.16, "band_gap_with_spin_orbit_eV": 2.03, "magnetic_order": "antiferromagnetic"}, "notes_on_the_results": {"notes": ["HSE06 with spin–orbit coupling isn't set up here for magnets. The change that the coupling makes in r²SCAN+U would leave a gap of 2.08 eV, but what it does to this partly filled shell there needn't hold in HSE06.", "The remaining notes are on the crystal's structure and ground state.", "The crystal's relaxation began in space group C2/m with 12 atoms in the primitive cell, and ended within 0.03 Å of the higher symmetry of space group P-3m1."]}, "run_times": {"this_property": ["HSE06 single point with band energies (24 atoms, 16 k-points, bands at 4 k-points, spin-polarised): 79 s on 16 vCPUs (Intel Xeon).", "HSE06 single point with band energies (24 atoms, 16 k-points, bands at 4 k-points, spin-polarised): 68 s on 32 vCPUs (Intel Xeon).", "PBEsol+U single point, 2 runs (24 atoms, 6 k-points, spin-polarised): 12 to 17 s each on 4 vCPUs (Intel Xeon).", "PBEsol+U search for the lowest filling of the orbitals (24 atoms, 6 k-points, spin-polarised, light settings): 2.5 min on 4 vCPUs (Intel Xeon).", "Together these used 69 vCPU-minutes."]}}